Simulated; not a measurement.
{"formula": "Mg3Ag2Ga2", "space_group": "Immm", "property": "optical response and colour of a metal", "method": {"name": "r²SCAN", "program": "dft", "known_error": "In our tests on 21 metals, its reflectance near 633 nm missed the measured one by 4 percentage points in the median, but by 19 to 28 in copper, TiN and AuAl₂, and in an earlier test by 38 in VN."}, "notes": ["The spectrum is that of independent particles, without local fields or spin–orbit coupling. The free electrons' damping isn't calculated, but taken as 0.1 eV. The transitions between bands are smeared by 0.1 eV, and their lifetimes, which would smooth peaks and dips, are left out.", "A reflectance is a flat surface's at normal incidence, and the colour is that of its mirror reflection in daylight. They and ε are means over polarisations. The film is free-standing and has that mean ε, and the sunlight is AM1.5G. The sphere is far smaller than the wavelength, and a value for a range is a mean over photon energy. The dip is the lowest clear local minimum from 390 to 750 nm, and its place is only rough.", "r²SCAN puts the filled d bands of Ag too high, so any transitions from them begin too low, in a true metal by some tenths of an eV.", "The lowest plasmon is taken as the first energy at which ε₁ rises through zero with an ε₂ under 2, or under 5 if that zero is sharp. The strongest peak of energy loss can lie far higher. Over 8 eV ε₁ often grazes zero, so the plasmon can be many eV wide, and another zero could have counted. Its energy hasn't been tested against measurement."], "values": {"unscreened_plasma_energy_of_free_electrons_eV": 6.41, "least_unscreened_plasma_energy_over_polarisations_eV": 5.39, "polarisation_of_plasmon_and_onset": "along a", "lowest_plasmon_eV": 10.99, "interband_onset_eV": null, "reflectance_percent": {"450 nm": 76, "550 nm": 77, "633 nm": 74, "650 nm": 73}, "permittivity_at_633_nm": {"ε1": -18, "ε2": 31}, "dip_in_reflectance": {"wavelength_nm": 740, "reflectance_percent": 71}, "interband_ε2": {"0.5 eV": 75, "0.75 eV": 43, "1 eV": 45, "1.25 eV": 44, "1.5 eV": 33, "2 eV": 29, "3 eV": 9.6, "5 eV": 2.5}, "plasmonic_quality_−ε1/ε2_at_633_nm": 0.6, "colour_CIELAB": {"L*": 90, "a*": -1, "b*": 0, "C*": 1}, "sunlight_absorbed_by_an_opaque_piece_percent": 24, "daylight_through_a_10_nm_film_percent": 15, "width_of_hyperbolic_range_eV": 0.0, "absorption_of_a_small_sphere_in_water_um2_per_um3": {"400 to 700 nm": 9.0, "700 to 1350 nm": 3.0}, "mean_interband_ε2_from_800_to_2500_nm": 45}, "structure": {"cell": {"a": 3.132, "b": 4.472, "c": 18.37}, "sites": [["Mg", "2a", 0, 0, 0], ["Mg", "4j", 0.5, 0, 0.2979], ["Ag", "4j", 0.5, 0, 0.1427], ["Ga", "4i", 0, 0, 0.4315]], "relaxed_in": "r²SCAN", "starting_structure": "a calculated one from the Alexandria database"}, "ground_state": {"method": "r²SCAN", "program": "dft", "energy_above_hull_meV_per_atom": 42, "magnetic_order": "none"}, "notes_on_the_results": {"notes": ["The free electrons' plasma energy is 6.41 eV (7.4 along a, 6.2 along b and 5.4 along c). The plasmon is given for light polarised along a, where the crystal conducts best. With the transitions between bands, the lowest plasmon lies at 10.99 eV, where that polarisation's ε₁ rises through zero and ε₂, with the free electrons' part, is 0.78.", "For light polarised along a, the ε₂ of the transitions between bands is already over 1 at 0.3 eV, the lowest energy that is looked at, so no onset is given. A clear window, in which it stays under 1 just above the plasmon, is looked for only where the plasmon lies under 5 eV.", "At 633 nm, by axis, ε is −29 + 17i along a, −9.1 + 36i along b and −17 + 39i along c. Depending on the polarisation, it reflects 84% along a, 67% along b and 72% along c, a contrast of 17 points.", "The absorption of a small sphere of it in water has no strong, clear peak between 0.5 and 5 eV, but rises to 182 μm² per μm³ by 5 eV. The sphere's plasmon needs ε₁ near −3.5 and a small ε₂."]}, "run_times": {"this_property": ["r²SCAN single point with independent-particle optics (7 atoms, 512 k-points, 87 bands, k·p interpolation between the k-points): 1.9 min on 4 vCPUs (Intel Xeon)."]}}